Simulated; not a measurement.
{"formula": "NiIrB", "space_group": "Fdd2", "property": "orbital make-up of the electronic states", "method": {"name": "r²SCAN, with Löwdin's projections of the states", "program": "our DFT code", "known_error": "In our tests on 61 crystals, our DFT code and VASP agreed within 0.05 eV on a centre and 1 point on a share nine times in ten, but another choice of orbitals often changes a share by 10 to 60% of itself, and typically moves a centre by 0.1 eV, or by 0.3 for an early metal's d and 0.7 for a metal's p."}, "notes": ["Our DFT code projects the states on free atoms' orbitals, made orthogonal by Löwdin's method, and our own script averages over energy, so counts and shares are approximate.", "A shell's centre is the mean energy of the middle 80% of its filled states, over all its element's atoms, and its marks are the means around their 10% and 90% points. Its count includes its share of the bonds, so a formally empty shell has one too.", "Energies are from the Fermi level, and states are counted down to −12 eV, or −17 for B 2p. A shell may have gaps between its marks, so its centre is a mean and needn't be a level. Weight in a distant band can pull a mark far out, and the centre too.", "Densities of states are of both spins, and are converged to about 5%, except beside narrow peaks and in dips. Those at the Fermi level are averaged over about 0.1 eV, so beside a steep edge they take in its tail.", "The rest of the states lies in shells that aren't named, such as most elements' outer s, or in no orbital, as between the atoms. Most metals' empty p shells aren't projected on, so their neighbours' counts and shares take in part of that weight.", "These states are calculated without spin–orbit coupling, which would split Ir 5d."], "caution": "The crystal's structure or ground state is in some doubt; see the notes after the results.", "values": {"filled_shells": {"Ni 3d": {"electrons_per_atom": 8.8, "centre_eV": -1.69, "lower_mark_eV": -3.8, "upper_mark_eV": -0.5}, "Ir 5d": {"electrons_per_atom": 7.8, "centre_eV": -4.01, "lower_mark_eV": -7.4, "upper_mark_eV": -1.0}, "B 2p": {"electrons_per_atom": 2.6, "centre_eV": -5.1, "lower_mark_eV": -7.5, "upper_mark_eV": -2.2}}, "states_at_the_fermi_level_per_eV_per_atom": 0.57, "mean_states_per_eV_per_atom_in_ranges_from_the_fermi_level": {"−1.5 to 0 eV": 1.27, "−0.3 to 0 eV": 0.81, "0 to 0.3 eV": 0.5, "0 to 1.5 eV": 0.33}, "shares_at_the_fermi_level_percent": {"Ni 3d": 59, "Ir 5d": 28, "B 2p": 5, "the rest": 8}, "states_at_the_fermi_level_per_eV_per_atom_of_its_element": {"Ni 3d": 1.01, "Ir 5d": 0.48, "B 2p": 0.088}}, "structure": {"cell": {"a": 8.402, "b": 9.746, "c": 6.524}, "sites": [["Ni", "16b", 0.0746, 0.1143, 0], ["Ir", "16b", 0.0272, 0.1356, 0.4266], ["B", "16b", 0.0483, 0.2217, 0.7108]], "relaxed_in": "r²SCAN", "starting_structure": "a calculated one, made by putting other elements into a structure from the Materials Project or the Crystallography Open Database and relaxing it with the learned potential PET-OMat"}, "ground_state": {"method": "r²SCAN", "program": "our DFT code", "energy_above_hull_meV_per_atom": 24, "magnetic_order": "ferromagnetic", "kind_of_order_is_decided_in_this_method": false}, "notes_on_the_results": {"notes": ["Within 1.5 eV of the Fermi level the density of states, per eV and atom and averaged over about 0.1 eV, is highest (1.58) at −1.15 eV. Within 1.5 eV of the Fermi level it is lowest (0.22) at +0.80 eV.", "The remaining notes are on the crystal's structure and ground state.", "The magnetic order is undecided, since the lowest states are too close to rank with confidence. DFT often gives a metal weak moments that the real one lacks, so this one's may not be real."]}, "run_times": {"this_property": ["Our DFT code, r²SCAN single point with density of states (12 atoms, 8×8×8 k-mesh, 15×15×15 k-mesh for the density of states, spin-polarised): 2.8 min on 16 vCPUs (AMD EPYC)."]}}